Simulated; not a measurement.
{"formula": "Li2O", "space_group": "P4_2/mnm", "property": "electronic permittivity and Born charges", "method": {"name": "HSE06 perturbation theory, with the ions held, on the structure from r²SCAN", "program": "dft", "known_error": "In our tests of HSE06 on 19 crystals without moments, the electronic permittivity was typically 2% from the measured one, and at worst 35% too low."}, "notes": ["The indices and the reflectance, at normal incidence, hold well below the gap and above the vibrations, and the polarisability is by Clausius and Mossotti's relation. A single permittivity is a mean over directions, and the single index and the reflectance follow from the mean electronic permittivity. The principal indices are listed lowest first, and the birefringence is their spread.", "Tensors have x along a and y in the plane of a and b, and a Born tensor is that of the atom at its site's listed position, with a row for each direction of the field.", "The structure's stability wasn't tested in HSE06.", "The remaining notes are on the crystal's structure and ground state.", "The gap in r²SCAN is typically 20 to 30% too narrow, by our tests."], "structure": {"cell": {"a": 4.278, "c": 3.06}, "sites": [["Li", "4f", 0.3122, 0.3122, 0], ["O", "2a", 0, 0, 0]], "relaxed_in": "r²SCAN", "starting_structure": "a calculated one from the Open Quantum Materials Database"}, "values": {"electronic_permittivity": 2.71, "refractive_index": 1.65, "principal_refractive_indices": [1.574, 1.68, 1.68], "birefringence": 0.107, "reflectance_below_the_gap": 0.06, "electronic_polarisability_Å3_per_formula_unit": 2.42, "electronic_permittivity_tensor": [[2.82, 0, 0], [0, 2.82, 0], [0, 0, 2.48]], "born_charges_e": [{"site": "Li", "mean": 0.93, "tensor": [[0.93, 0.08, 0], [0.08, 0.93, 0], [0, 0, 0.92]]}, {"site": "O", "mean": -1.86, "tensor": [[-1.86, -0.01, 0], [-0.01, -1.86, 0], [0, 0, -1.85]]}]}, "measured": ["Measured on Li2O (Fm-3m): electronic permittivity 2.68 (infrared reflectivity).", "Measured on Li2O (Fm-3m): refractive index 1.644 (at 589.3 nm, 293 K).", "Measured on Li2O (antifluorite (C1), Fm-3m): refractive index 1.644 (at 589 nm)."], "ground_state": {"method": "r²SCAN", "program": "dft", "energy_above_hull_meV_per_atom": 73, "magnetic_order": "none"}, "notes_on_the_results": {"notes": ["The remaining notes are on the crystal's structure and ground state.", "The crystal lies 73 meV per atom above another structure of this formula, a measured one (COD 4121514) in space group Fm-3m."]}, "run_times": {"this_property": ["HSE06 single point (6 atoms, 48 k-points): 3 s on 16 vCPUs (AMD EPYC).", "HSE06 DFPT permittivity and Born charges with their ground state (6 atoms, 48 k-points, further k-points of its own for the field's response): 17 s on 16 vCPUs (Intel Xeon).", "Together these used 5.3 vCPU-minutes."]}}